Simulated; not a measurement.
{"formula": "K2CuVCl6", "space_group": "C2", "property": "effective masses", "method": {"name": "r²SCAN+U+rVV10 without spin–orbit coupling or phonons, as the bare bands' conductivity masses, averaged over each edge's carriers at 300 K", "program": "The DFT code and BoltzTraP2 26.3.1"}, "notes": ["A carrier's mass is the harmonic mean over directions.", "The distance to the next band is the least at one k-point, among the states within 0.1 eV of the edge.", "A density-of-states mass is that of one band with both spins which would hold as many carriers.", "The moments are held in their order, which a real crystal may have lost at 300 K. Another order, even of nearly the same energy, can halve or double a heavy mass.", "These masses can depend strongly on the U, and with the same U two codes differed by a quarter in one of our tests. Real carriers in such a crystal may hop as small polarons, which are left out.", "Coordinates of k are in the reciprocal axes of the conventional cell.", "The remaining notes are on the crystal's structure and ground state.", "r²SCAN binds monovalent Cu in halides too weakly against divalent Cu and the metal, by 0.3 to 0.5 eV for each Cu atom in our tests against measurement. So it makes the real CuCl, CuBr and CuI unstable, and halides with less Cu too stable.", "In our tests on five chlorides and bromides, the gap in r²SCAN with a U was up to 1.5 eV too narrow.", "r²SCAN+U+rVV10 can choose the wrong magnetic order, or give one to a crystal that really has none."], "caution": "Some of these results are doubtful; see the notes after them.", "values": {"electron_mass_mₑ": 2.5, "electron_masses_by_direction_mₑ": {"at 10° from the normal to the bc plane": 1.1, "along b": 6.6, "at 10° from c": 7.4}, "electron_density_of_states_mass_mₑ": 2.0, "effective_density_of_conduction_states_at_300_K_per_cm3": 7.2e+19, "conduction_bottom_at": "Γ", "distance_to_the_next_conduction_band_of_its_spin_eV": 1.37, "distance_to_the_conduction_bottom_of_the_other_spin_eV": 1.56, "hole_mass_mₑ": 5.8, "hole_masses_by_direction_mₑ": {"at 8° from the normal to the bc plane": 3.7, "at 8° from c": 7.6, "along b": 8.6}, "hole_density_of_states_mass_mₑ": 6.2, "effective_density_of_valence_states_at_300_K_per_cm3": 3.9e+20, "valence_top_at": "near k = (0, 0.42, 0)", "distance_to_the_next_valence_band_of_its_spin_eV": 0.19, "distance_to_the_valence_top_of_the_other_spin_eV": 0.18}, "structure": {"cell": {"a": 11.395, "b": 7.133, "c": 7.314, "beta": 128.49}, "sites": [["K", "4c", 0.2486, 0, 0.7585], ["Cu", "2a", 0, 0.0753, 0], ["V", "2b", 0, 0.4983, 0.5], ["Cl", "4c", 0.0366, 0.7263, 0.3097], ["Cl", "4c", 0.039, 0.2517, 0.3044], ["Cl", "4c", 0.2386, 0.9701, 0.1753]], "relaxed_in": "r²SCAN+U+rVV10 (U = 1 eV on V)", "starting_structure": "a calculated one from the Alexandria database"}, "ground_state": {"method": "r²SCAN+U+rVV10", "program": "dft", "energy_above_hull_meV_per_atom": 21, "magnetic_order": "ferromagnetic", "kind_of_order_is_decided_in_this_method": false}, "notes_on_the_results": {"notes": ["HSE06 puts the valence top at zone-boundary point k = (0.5, 0.5, 0), so the holes' masses may differ from these.", "The gap of these bands, 0.47 eV, is well under HSE06's, 1.97, but HSE06 can overstate the gaps of such compounds, so either may be the nearer.", "The real crystal may be a metal, without these band edges.", "The remaining notes are on the crystal's structure and ground state.", "The magnetic order is undecided, since the lowest states are too close to rank with confidence.", "The gap depends on the order: in r²SCAN+U+rVV10 and on the same k-points, another state, with opposed spins and no net moment, has a gap that is 0.08 eV wider."], "on_the_method": {"known_error": "We have no test on magnets or on bands as narrow as its holes', whose masses depend strongly on the functional and the U, and whose real carriers often hop as small polarons."}}, "run_times": {"this_property": ["r²SCAN+U+rVV10 single point with band energies, 6 runs (10 atoms, 192 k-points, spin-polarised): from 22 s (bands at 68 k-points) to 1.7 min (bands at 320 k-points) on 16 vCPUs (Intel Xeon), summing to 5.8 min.", "BoltzTraP2, band interpolation and Boltzmann transport (10 atoms, 6 bands, 544 irreducible k-points): 8 s on 4 vCPUs (Intel Xeon).", "Together these used 94 vCPU-minutes."]}}